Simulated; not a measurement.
{"property": "core-level binding energies and their shifts (XPS)", "surface": "bare Mo(110)", "species": "SiCl2 (silicon dichloride), after a reaction on the surface. It is split into Si (bonded to the surface's Mo) and 2 × Cl (bonded to the surface's Mo). Within the adsorbate 2 Si–Cl bonds opened.", "structure_from": "r²SCAN+rVV10 in our DFT code relaxed it, after a search with a learned potential. That search was for the whole adsorbate and met this product on the way, so other products may lie lower, and the barrier to it wasn't calculated. In that functional it lies at -5.90 eV from the clean slab and the free adsorbate.", "series": ["Core levels of the products of the adsorption of SiCl2 on the close-packed faces of bare metals, changing the metal", "Core levels of the products of the adsorption of SiCl2 on the metals, nitrides and oxides that meet in selective deposition, changing the surface"], "slab": "The slab was cut from the bulk crystal, with 4 atomic layers. The lowest 2 are held at the bulk's places. Here its cell has 64 Mo, Si and 2 Cl in all, on 1.12 nm², which makes 0.89 of the added species per nm².", "definition": "A binding energy is the energy that takes one electron out of that atom's core shell, with the other electrons relaxed and the nuclei held, as in the main line of an X-ray photoelectron spectrum (XPS). It counts from the Fermi level. For a shift from a gas, the clean face's work function is added. A shift is this line less the other, so that a positive one is a higher binding energy. Its initial-state part is the change in the depth of the shell's Kohn–Sham level without a hole, and its final-state part is the rest, which is negative where the hole is better screened. Satellites, multiplets and vibrations are left out.", "method": "Plane-wave PAW DFT in VASP 6.6.1, in r²SCAN, RPBE and PBEsol, all on that one structure, with a cutoff of 450 eV, real-space projectors, Gaussian smearing of 0.15 eV, a Γ-centred 3×3 mesh, and the Coulomb kernel cut off across the vacuum. The PAW files are Mo_sv, Si_GW and Cl_GW. Each energy is the difference of two self-consistent total energies, with and without the hole (ΔSCF). The hole is spherical and has no spin, and the rest of the core is frozen. The runs have no spin. The electron goes to the Fermi level. Our own classical correction, for a charge and its mirror image with the calculated dipole, takes out the repulsion of the hole's periodic images. Charges are Bader's, from critic2, and count the hole's own. They're only a rough guide to a shift, since a hole makes its atom's basin swell, and the border between two atoms of one element moves easily. So a species' gain of Bader electrons overstates what the hole draws from the slab, most of all where its atom is bonded to the surface. A bond here is a distance within about 0.4 Å of the sum of two covalent radii.", "scale": "The calculation gives only differences, so each functional is made to match one measured line of each element, which no shift depends on: Si 2p3/2 at 107.1 eV in SiH4 gas (our estimate from the 107.3 eV that Ozaki et al., 2016 give for Si 2p, which we take for the doublet's centre); Cl 2p3/2 at 207.39 eV in HCl gas (as given by Beach, 1985); Mo 3d5/2 at 227.9 eV from the Fermi level in molybdenum (as given by the X-Ray Data Booklet).", "known_errors": "Our lab check was on faces of metals, clean and with atoms or small molecules. r²SCAN missed 19 measured shifts of the substrate's own top atoms by 0.07 eV on average, or 20% of their mean size (RPBE by 0.06 eV and PBEsol by 0.06 eV), and by 0.1 at most, and had the right sign in 15 of the 15 of 0.2 eV or more. It missed 34 binding energies by 0.20 eV on average, or 0.05% (RPBE by 0.26 eV and PBEsol by 0.27 eV), and by 0.7 at most. In a change of those from one species or surface to another it missed by 0.29 eV, or 23% of the changes' mean size. That met our own marks. It had no case like this one, with such a species on this sort of substrate, so these values' errors may be larger. On the molecules by which we chose the PAW files, r²SCAN's shifts differed on average from those of all-electron PySCF, whose whole core relaxes, by 0.18 eV for Si (7%; 6 molecules; 0.11 eV in the final-state part alone), 0.09 eV for Cl (3%; 7 molecules; 0.03 eV in the final-state part alone) and 0.17 eV for Mo (3%; 4 molecules; 0.04 eV in the final-state part alone). In tests on Al, Cu or Ru, a line moved by 0.02 eV on average and 0.07 at most with the holes twice as far apart, at the same coverage (6 holes, in PBEsol); by 0.01 eV on average and 0.02 at most with a finer k-mesh (6 holes, in PBEsol); by 0.04 eV on average and 0.14 at most with a cutoff of 600 eV and exact projectors (6 holes, in r²SCAN). At the top of a tall species the holes' distance moved one by 0.11 eV. No thicker slab of a metal was tested. No shift of a surface species from a free molecule was checked against measurements, and such a one also has the error of the face's vacuum level. The lines are for this coverage, and include the field of the species in the other cells. In three PBEsol tests outside metals, a quarter of the coverage moved a line by 0.14 to 0.37 eV, or 14 to 27% of the species' change to the vacuum level. A line also depends on its structure: bonds 0.02 Å shorter moved one molecule's Hf 4f by 0.22 eV.", "substrate": {"about": "Its own lines are of a hole in a supercell of 64 atoms of the bulk crystal, at the slab's calculated lattice. The scales' crystals have lattices of their own, so even a pure metal's line can differ a little from the one that sets its scale.", "binding_energy_eV": {"Mo 3d5/2": {"r²SCAN": 227.9, "RPBE": 227.9, "PBEsol": 227.9}}, "clean_face's_work_function_eV": {"r²SCAN": 4.63, "RPBE": 4.45, "PBEsol": 4.74}, "work_function_with_the_species_in_r²SCAN_eV": 4.62}, "lines": [{"line": "Si 2p3/2", "atom": "Si1", "which_is": "Si, bonded to 4 Mo of the surface", "atoms_like_it_with_itself": 1, "bond_lengths_ang": {"surface Mo": [2.43, 2.43, 2.76, 2.77]}, "height_over_the_clean_face's_outermost_heavy_atom_ang": 1.8, "binding_energy_eV": {"r²SCAN": 98.08, "RPBE": 98.22, "PBEsol": 98.41}, "shifts": [{"from": "free SiCl2's Si bonded to 2 Cl", "eV": {"r²SCAN": -6.52, "RPBE": -6.41, "PBEsol": -6.08}, "initial-state_part_in_r²SCAN_eV": -2.25, "final-state_part_in_r²SCAN_eV": -4.27}], "in_r²SCAN": {"bader_charge_without_and_with_the_hole_e": [-0.34, -0.81], "species'_gain_of_bader_electrons_with_the_hole": 1.46, "correction_for_the_hole's_images_already_included_eV": 0.0}}, {"line": "Cl 2p3/2", "atom": "Cl2", "which_is": "Cl, bonded to 3 Mo of the surface", "atoms_like_it_with_itself": 2, "bond_lengths_ang": {"surface Mo": [2.5, 2.55, 2.59]}, "height_over_the_clean_face's_outermost_heavy_atom_ang": 2.0, "binding_energy_eV": {"r²SCAN": 199.32, "RPBE": 199.35, "PBEsol": 199.39}, "shifts": [{"from": "free SiCl2's Cl bonded to Si", "eV": {"r²SCAN": -2.18, "RPBE": -2.26, "PBEsol": -2.02}, "initial-state_part_in_r²SCAN_eV": 0.87, "final-state_part_in_r²SCAN_eV": -3.05}], "in_r²SCAN": {"bader_charge_without_and_with_the_hole_e": [-0.63, -0.11], "species'_gain_of_bader_electrons_with_the_hole": 0.53, "correction_for_the_hole's_images_already_included_eV": -0.01}}, {"line": "Mo 3d5/2", "atom": "Mo3", "which_is": "surface Mo bonded to 10 Mo, and to 2 Cl of the species", "atoms_like_it_with_itself": 1, "bond_lengths_ang": {"Mo": "2.72 to 3.14", "species Cl": [2.59, 2.6]}, "height_over_the_clean_face's_outermost_heavy_atom_ang": 0.1, "binding_energy_eV": {"r²SCAN": 227.82, "RPBE": 227.8, "PBEsol": 227.82}, "shifts": [{"from": "the substrate's own line", "eV": {"r²SCAN": -0.08, "RPBE": -0.09, "PBEsol": -0.08}, "initial-state_part_in_r²SCAN_eV": 0.14, "final-state_part_in_r²SCAN_eV": -0.22}], "in_r²SCAN": {"bader_charge_without_and_with_the_hole_e": [0.26, -0.16], "correction_for_the_hole's_images_already_included_eV": 0.0}}, {"line": "Mo 3d5/2", "atom": "Mo4", "which_is": "surface Mo bonded to 10 Mo, and to Cl of the species", "atoms_like_it_with_itself": 4, "bond_lengths_ang": {"Mo": "2.65 to 3.17", "species Cl": [2.49]}, "height_over_the_clean_face's_outermost_heavy_atom_ang": 0.0, "binding_energy_eV": {"r²SCAN": 227.73, "RPBE": 227.72, "PBEsol": 227.73}, "shifts": [{"from": "the substrate's own line", "eV": {"r²SCAN": -0.16, "RPBE": -0.18, "PBEsol": -0.17}, "initial-state_part_in_r²SCAN_eV": -0.04, "final-state_part_in_r²SCAN_eV": -0.12}], "in_r²SCAN": {"bader_charge_without_and_with_the_hole_e": [0.14, -0.29], "range_of_the_like_atoms'_initial-state_shifts_from_this_one_eV": [-0.02, 0.06], "correction_for_the_hole's_images_already_included_eV": 0.0}}, {"line": "Mo 3d5/2", "atom": "Mo5", "which_is": "surface Mo bonded to 10 Mo, and to Si of the species", "atoms_like_it_with_itself": 4, "bond_lengths_ang": {"Mo": "2.64 to 3.30", "species Si": [2.43]}, "height_over_the_clean_face's_outermost_heavy_atom_ang": 0.0, "binding_energy_eV": {"r²SCAN": 227.66, "RPBE": 227.64, "PBEsol": 227.63}, "shifts": [{"from": "the substrate's own line", "eV": {"r²SCAN": -0.24, "RPBE": -0.26, "PBEsol": -0.26}, "initial-state_part_in_r²SCAN_eV": -0.23, "final-state_part_in_r²SCAN_eV": -0.01}], "in_r²SCAN": {"bader_charge_without_and_with_the_hole_e": [-0.04, -0.52], "range_of_the_like_atoms'_initial-state_shifts_from_this_one_eV": [-0.01, 0.24], "correction_for_the_hole's_images_already_included_eV": 0.0}}], "agreement_of_the_functionals": {"shifts_whose_sign_they_agree_on": 4, "shifts_whose_sign_they_disagree_on": 0, "other_shifts_within_0.1_eV_of_zero_in_one_or_more": 1, "their_mean_span": "0.15 eV, or 8% of the shifts' mean size"}, "clean_face's_top_atoms'_binding_energies_in_r²SCAN_eV": ["Mo bonded to 10 Mo, 0.0 Å deep: 227.71", "Mo bonded to 14 Mo, 2.1 Å deep: 228.03"], "structure": {"about": "In Å, with z along the outward normal. The atoms with lines are numbered, and the rest of the species and the slab's nearest atoms follow.", "cell_ang": [[10.891, 0.0, 0.0], [-3.63, 10.268, 0.0], [0.0, 0.0, 19.0]], "atoms": ["Si1 0.00 0.00 0.00", "Cl2 1.21 -4.81 0.17", "Mo3 2.73 -3.85 -1.70", "Mo4 5.53 -3.92 -1.74", "Mo5 0.98 1.33 -1.78", "Cl 4.27 -2.91 0.16", "Mo -0.93 -1.36 -1.78", "Mo -0.03 -3.85 -1.77", "Mo 4.52 -1.28 -1.76", "Mo 0.97 -6.46 -1.75", "Mo 0.07 3.81 -1.80", "Mo 1.85 2.57 -3.95", "Mo 6.37 -6.42 -1.79", "Mo 4.55 -5.13 -3.90", "Mo 8.18 -3.88 -1.80", "Mo 6.36 -2.58 -3.90", "Mo 1.77 -1.23 -1.72", "Mo 3.69 1.24 -1.79", "Mo 0.02 -0.02 -3.93", "Mo 3.65 -2.57 -3.91", "Mo 1.82 -5.16 -3.92", "Mo -1.77 1.28 -1.71", "Mo 7.28 -5.15 -3.93", "Mo -0.89 2.55 -3.91", "Mo 2.75 -0.01 -3.92", "Mo 0.94 -2.60 -3.90", "Mo 7.27 -1.30 -1.81"]}, "run_times": ["the ground state of a slab in VASP, in PBEsol and then RPBE and then r²SCAN (67 atoms): 1,923 s on 16 vCPUs (AMD EPYC).", "a core hole of a slab in VASP, in PBEsol and then RPBE and then r²SCAN, 5 runs (67 atoms): 2,227 to 3,841 s each on 16 vCPUs (AMD EPYC)."]}